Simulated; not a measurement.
{"formula": "Y3Fe5O12", "space_group": "Ia-3d", "property": "the electronic and static permittivities, Born charges and optical vibrations at Γ", "method": {"name": "the dielectric response, starting from the crystal as relaxed in HSE06", "program": "our DFT code", "run_in": "HSE06", "as_run": ["Our DFT code calculated the response to a field by perturbation theory in HSE06, for the relaxed crystal, in its magnetic order."], "by_quantity": ["birefringence: HSE06, of the electrons alone, at long wavelengths; in size", "refractive index: HSE06, of the electrons alone, at long wavelengths"], "in_general": "Perturbation theory gives the electronic permittivity and, except in most magnets, the Born charges. Where it can't take the ground state's functional, another stands in. Harmonic vibrations give the ions' part. Against measurements, r²SCAN's electronic permittivity was typically 5% off (HSE06's 2%), at worst 31% high or 66% low, and the top frequency 3%. Across 120 crystals, r²SCAN's static permittivity was typically 4% off below 20, and 21% above. Our DFT code gives the electrons' response and force constants. A repeat uses VASP. Our own scripts take slopes where runs give only forces or Berry phases, impose symmetry and sum rules, find the modes, and apply Gonze and Lee's formulas."}, "structure": {"cell": {"a": 12.366}, "sites": [["Y", "24c", 0.125, 0, 0.25], ["Fe", "16a", 0, 0, 0], ["Fe", "24d", 0.375, 0, 0.25], ["O", "96h", 0.0268, 0.0563, 0.6508]], "relaxed_in": "HSE06", "starting_structure": "a measured one from the Crystallography Open Database"}, "values": {"electronic_permittivity": 4.59, "static_permittivity": null, "refractive_index": 2.143, "birefringence": 0, "lowest_optical_vibration_at_Γ_in_cm⁻¹": null, "highest_vibration_at_Γ_without_the_longitudinal_shift_in_cm⁻¹": null, "highest_vibration_at_Γ_with_the_longitudinal_shift_in_cm⁻¹": null}, "notes_on_the_results": {"notes": ["Our DFT code calculated the response to a field by perturbation theory in HSE06, for the relaxed crystal, in its magnetic order.", "Electronic permittivity ε∞, with the ions held: 4.59. Well below the gap and above the vibrations, the mean gives a refractive index of 2.143.", "Born charges in e, as means over directions: Y +3.86, Fe1 +4.04, Fe2 +2.92 (principal values +2.60, +2.60 and +3.56), O −2.37 (principal values −3.15, −2.04 and −1.92).", "The run for the vibrations at Γ was stopped at our time limit, so neither they nor the static permittivity are given."]}, "run_times": {"this_calculation": ["Our DFT code, HSE06 DFPT Γ-point phonons with their ground state, unfinished (80 atoms, 2×2×2 k-mesh, spin-polarised): 10 h on 32 vCPUs (AMD EPYC).", "Our DFT code, HSE06 single point (80 atoms, 2×2×2 k-mesh, spin-polarised): 63 min on 16 vCPUs (Intel Xeon).", "Our DFT code, HSE06 DFPT permittivity and Born charges with their ground state (80 atoms, 2×2×2 k-mesh, spin-polarised): 2.0 h on 32 vCPUs (AMD EPYC).", "Together these used 401 vCPU-hours."]}}